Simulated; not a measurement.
{"formula": "LiTlZnF4", "space_group": "P2_1/m", "property": "relaxed structure and formation energy", "method": {"name": "r²SCAN", "program": "our DFT code", "known_error": "On oxides and halides in our tests, it missed measured formation enthalpies by 0.07 eV per atom and volumes by 1% on average. Its competing phases and elements may have used any of our builds. Put on one zero, their energies agreed within 0.13 meV per atom in nine of ten, but about one magnetic run in fifty ended in another state."}, "notes": ["A learned potential took the relaxation's first steps, and DFT finished it. No distortion of lower symmetry was looked for, except any that an order of spins or orbitals brings, so the crystal may be unstable against one.", "The values with spin–orbit coupling rest on a further run, with no atom moved. All the others leave it out. In our tests on six compounds, our DFT code and VASP differed by 0.01 eV per atom on average in the coupling's effect on the formation energy.", "The hull is built from a list of measured and predicted phases of these elements, in the same method. Most of those were relaxed by a learned potential and then loosely by DFT, which in a few left the potential's cell as it was.", "Without spin–orbit coupling, which lowers free atoms of Tl, Pb, Bi and Po, the cohesive energy is too high.", "A label such as F1 counts that element's sites, in the structure's order.", "The formation energy is relative to bcc Li, hcp Tl, hcp Zn and F₂ molecules.", "Our list of phases has no other structure of this formula, so none was compared.", "Without spin–orbit coupling, the gap in r²SCAN of a halide of Tl or Pb is typically about 10% too narrow.", "With spin–orbit coupling a gap in r²SCAN is usually too narrow, so it needn't be nearer the real one than the gap without."], "values": {"formation_energy_eV_per_atom": -2.473, "energy_above_hull_meV_per_atom": 110, "cohesive_energy_eV_per_atom": 3.71, "band_gap_eV": 4.43, "gap_is_direct": false, "least_direct_gap_eV": 4.47, "density_g_per_cm3": 5.7, "volume_Å3_per_atom": 14.67, "magnetic_order": "none", "formation_energy_with_spin_orbit_eV_per_atom": -2.445, "band_gap_with_spin_orbit_eV": 4.28, "least_direct_gap_with_spin_orbit_eV": 4.32, "dimensions_of_bonding": 3, "is_polar": false, "nearest_neighbours_Å": {"Li–F": 1.84, "Zn–F": 1.86, "Tl–F": 2.7}, "neighbours": {"Li": "5 F (1 at 1.84, 2 at 1.91 and 2 at 2.14 Å) [distorted LiF₅ square pyramid]", "Tl": "7 F at 2.70 to 3.13 Å [distorted TlF₇ pentagonal bipyramid; 2 more F at 3.52 Å]", "Zn": "4 F (1 at 1.86, 1 at 1.90 and 2 at 1.93 Å) [ZnF₄ tetrahedron, angles 88 to 118°]", "F1": "1 Zn at 1.86 Å and 4 Tl (1 at 2.89, 2 at 2.91 and 1 at 3.13 Å)", "F2": "1 Li at 1.84 Å, 1 Zn at 1.90 Å and 1 Tl at 2.70 Å", "F3": "2 Li at 1.91 and 2.14 Å, 1 Zn at 1.93 Å and 1 Tl at 2.70 Å"}, "shortest_distances_of_other_pairs_Å": {"Li–Zn": 2.74, "Li–Li": 3.11, "Li–Tl": 3.45, "Tl–Zn": 3.51, "Tl–Tl": 3.65}, "lowest_mixture_of_other_formulas": [{"formula": "TlZnF3", "space_group": "Pm-3m", "share_of_atoms": 0.714, "formation_energy_eV_per_atom": -2.348, "structure_is_from": "the Materials Project"}, {"formula": "LiF", "space_group": "Fm-3m", "share_of_atoms": 0.286, "formation_energy_eV_per_atom": -3.171, "structure_is_from": "the Materials Project"}], "energy_above_that_mixture_meV_per_atom": 110}, "structure": {"cell": {"a": 5.05, "b": 5.571, "c": 7.452, "beta": 101.52}, "sites": [["Li", "2e", 0.1399, 0.25, 0.0166], ["Tl", "2e", 0.8102, 0.25, 0.3793], ["Zn", "2e", 0.6268, 0.25, 0.8092], ["F", "2e", 0.3476, 0.25, 0.6041], ["F", "2e", 0.5098, 0.25, 0.0365], ["F", "4f", 0.094, 0.5091, 0.1764]], "relaxed_in": "r²SCAN", "before_relaxation": {"source": "a calculated one from the Alexandria database", "space_group": "P2_1/m", "cell": {"a": 5.188, "b": 5.713, "c": 7.706, "beta": 102.06}, "sites": [["Li", "2e", 0.141, 0.25, 0.0138], ["Tl", "2e", 0.8166, 0.25, 0.3667], ["Zn", "2e", 0.6266, 0.25, 0.8084], ["F", "2e", 0.3482, 0.25, 0.6059], ["F", "2e", 0.5094, 0.25, 0.0311], ["F", "4f", 0.0971, 0.51, 0.1735]]}}, "notes_on_the_results": {"notes": ["Through its 5 F, Li shares edges with 2 Li, 1 Tl and 1 Zn, and corners with 3 Tl and 3 Zn. Through its 7 F, Tl shares edges with 1 Li and 4 Tl, and corners with 3 Li, 4 Tl and 7 Zn. Through its 4 F, Zn shares an edge with 1 Li, and corners with 3 Li and 7 Tl.", "No moments survive from a start with parallel spins.", "The band gap is indirect, from a point near k = (0.25, 0.4, 0.25) to a point near k = (0, 0.3, 0.5). The least direct gap lies at a point near k = (0, 0.34, 0.5). Here k is in the reciprocal axes of the conventional cell."]}, "run_times": {"relaxation_and_ground_state": ["The learned potential PET-MAD, first guess at the structure, which DFT may not use (14 atoms): 15 s on 4 vCPUs (AMD EPYC).", "Our DFT code, r²SCAN single point, 2 runs (14 atoms): 8 s (30 k-points) and 17 s (40 k-points, spin-polarised) on 4 vCPUs (Intel Xeon).", "Our DFT code, r²SCAN relaxation (14 atoms, 40 k-points, 7 steps): 22 s on 4 vCPUs (Intel Xeon).", "Our DFT code, r²SCAN relaxation (14 atoms, 200 k-points, 2 steps): 12 s on 16 vCPUs (Intel Xeon).", "Our DFT code, r²SCAN single point with band energies (14 atoms, 40 k-points, bands at 104 k-points): 9 s on 16 vCPUs (Intel Xeon).", "Our DFT code, r²SCAN single point with band energies (14 atoms, 40 k-points, bands at 25 k-points): 12 s on 4 vCPUs (Intel Xeon).", "Our DFT code, r²SCAN+SOC single point with band energies, 2 runs (14 atoms, 30 k-points): 14 s (with a search for the band edges over many further k-points) and 16 s (bands at 17 k-points) on 16 vCPUs (Intel Xeon).", "Together these used 19 vCPU-minutes."]}}